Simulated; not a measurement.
{"formula": "Y2AgAu3Ga4", "space_group": "P-4m2", "property": "Bader charges", "method": {"name": "r²SCAN, with Bader's analysis of the density", "program": "our DFT code", "known_error": "In our tests on over 100 crystals, our DFT code's and VASP's mean charges of an element differed by 0.01 e in the median, and by about 0.3 e at most, in perchlorates, where our DFT code's match a calculation with all the electrons."}, "notes": ["Sites are numbered by element in the order of the structure's list, and are given only where an element's atoms differ by 0.05 e or more.", "A Bader charge is not an oxidation state: in a salt it's usually smaller, and in an alloy it also counts how the atoms share the space.", "Our own script averages the atoms' charges, and gives any maximum of the density on a bond between two like atoms of a non-metal or metalloid to those atoms.", "Electrons between the atoms, as in an electride, count as an atom's unless the density has a maximum there.", "The values leave out spin–orbit coupling."], "values": {"mean_charges_e": {"Y": 1.79, "Ag": -0.44, "Au": -1.36, "Ga": 0.23}, "charges_of_unlike_sites_e": {"Au1": -1.06, "Au2": -1.51, "Ga1": 0.37, "Ga2": 0.38, "Ga3": 0.09}, "mean_basin_volumes_Å3": {"Y": 16.8, "Ag": 20.1, "Au": 25.9, "Ga": 16.0}}, "structure": {"cell": {"a": 4.252, "c": 10.808}, "sites": [["Y", "2g", 0, 0.5, 0.2488], ["Ag", "1a", 0, 0, 0], ["Au", "1b", 0.5, 0.5, 0], ["Au", "2g", 0, 0.5, 0.6351], ["Ga", "1c", 0.5, 0.5, 0.5], ["Ga", "1d", 0, 0, 0.5], ["Ga", "2g", 0, 0.5, 0.8632]], "relaxed_in": "r²SCAN", "starting_structure": "a calculated one from the Alexandria database"}, "ground_state": {"method": "r²SCAN", "program": "our DFT code", "energy_above_hull_meV_per_atom": 19, "magnetic_order": "none"}, "run_times": {"this_property": ["Our DFT code, r²SCAN single point with Bader charges (10 atoms, 432 k-points): 40 s on 4 vCPUs (AMD EPYC)."]}}